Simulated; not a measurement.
{"formula": "CoAsS", "space_group": "P2_13", "property": "second-order optical susceptibility", "method": {"name": "r²SCAN perturbation theory to third order, for the electrons at low frequency with the ions held", "program": "The DFT code, with our own scripts for the figures over directions", "known_error": "In our tests on CdTe, ZnGeP₂, GaAs and ZnO, whose gaps in r²SCAN are under 1.5 eV, the largest entries were 1.2, 1.2, 1.35 and 3.2 times those measured with infrared light (ZnO's by Zu et al., arXiv:2304.14532), and a smaller entry was far rougher."}, "notes": ["The response has local fields but no excitons, and keeps r²SCAN's own gap, which is about 1.4 eV on its k-mesh, though a mesh can miss the band edges.", "d is half of χ⁽²⁾, in Voigt's notation with x, y and z along a, b and c. Symmetry, and Kleinman's at low frequency, gives the entries that aren't listed, and all change sign in the inverted crystal.", "A powder's d is Kurtz and Perry's root mean square over orientations, which ignores phase matching. The largest d is a size, without its sign.", "A direction in square brackets is a lattice vector's.", "The remaining notes are on the crystal's structure and ground state.", "A real form can lie above another if it is made at high pressure or temperature. DFT can also misrank two forms, as r²SCAN puts rutile above anatase, and hcp Co above bcc.", "The gap in r²SCAN is typically 20 to 30% too narrow, by our tests."], "caution": "The crystal's structure or ground state is in some doubt; see the notes after the results.", "values": {"powder_d_pm_per_V": 9.26, "largest_d_with_pump_and_harmonic_polarised_alike_pm_per_V": 12.6, "light_polarised_for_that_d": "along [111]", "d_pm_per_V": {"d14": -11.0}, "refractive_index": 4.336, "miller_ratio_pm_per_V": 0.002}, "structure": {"cell": {"a": 5.561}, "sites": [["Co", "4a", 0.0065, 0.0065, 0.0065], ["As", "4a", 0.3798, 0.3798, 0.3798], ["S", "4a", 0.6176, 0.6176, 0.6176]], "relaxed_in": "r²SCAN", "starting_structure": "a calculated one from the Materials Project"}, "ground_state": {"method": "r²SCAN", "program": "dft", "energy_above_hull_meV_per_atom": 12, "magnetic_order": "none"}, "notes_on_the_results": {"notes": ["Miller's ratio is the powder's d over the cube of the mean linear susceptibility. The run bounds its own numerical error at 0.16 pm/V in an entry of d.", "The remaining notes are on the crystal's structure and ground state.", "The crystal lies 12 meV per atom above another structure of this formula, one from the Materials Project in space group Pmn2_1."]}, "run_times": {"this_property": ["r²SCAN DFPT Raman tensors and χ⁽²⁾ with their ground state (12 atoms, 4×4×4 k-mesh, 7×7×7 k-mesh for the density and further k-points of its own for the field's response): 75 s on 16 vCPUs (AMD EPYC)."]}}